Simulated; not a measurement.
{"formula": "K3AgMgCl6", "space_group": "R-3m", "property": "refractive index and optical absorption", "method": {"name": "r²SCAN+rVV10 by independent particles, moved to HSE06's gap, without excitons, local fields, phonons or spin–orbit coupling", "program": "dft", "known_error": "In our tests on 54 crystals with direct gaps over 1.2 eV, it missed the refractive index measured below the gap by 3% on average, while Abbe numbers were about a quarter too high, and absorption near the edge was often only half the measured."}, "notes": ["The onsets rest on HSE06's gap, which is too narrow in such halides, and leave out excitons, which lower a real edge and so take back part of that error. In our tests on five, that gap lay from 1.5 eV under the measured edge of absorption to 0.3 above it.", "The remaining notes are on the crystal's structure and ground state.", "r²SCAN+rVV10 puts Cu's and Ag's filled d levels too high, so such a compound's gap is typically 1 to 2 eV too narrow, and can close."], "values": {"refractive_index_at_long_wavelengths": 1.62, "electronic_permittivity": 2.61, "refractive_index_at_589_nm": 1.63, "refractive_index_at_589_nm_by_polarisation": {"across c": 1.63, "along c": 1.65}, "birefringence_at_long_wavelengths": 0.02, "birefringence_at_589_nm": 0.021, "abbe_number": 47, "onset_of_direct_absorption_at_1_per_μm_eV": 6.09, "onset_above_band_gap_eV": 1.22, "onset_of_direct_absorption_at_10_per_μm_eV": 6.69, "direct_absorption_at_589_nm_per_μm": 0, "efficiency_of_an_ideal_solar_cell_0.5_μm_thick_by_direct_absorption_percent": 0.0}, "structure": {"cell": {"a": 12.653, "c": 6.698}, "sites": [["K", "9d", 0.5, 0, 0.5], ["Ag", "3b", 0, 0, 0.5], ["Mg", "3a", 0, 0, 0], ["Cl", "18h", 0.0928, 0.9072, 0.2214]], "relaxed_in": "r²SCAN+rVV10", "starting_structure": "a calculated one, made by putting other elements into a structure from the Materials Project or the Crystallography Open Database and relaxing it with the learned potential PET-OMat"}, "ground_state": {"method": "r²SCAN+rVV10", "program": "dft", "energy_above_hull_meV_per_atom": 72, "magnetic_order": "none"}, "notes_on_the_results": {"notes": ["Every transition is moved up by 1.04 eV, which makes the least direct gap 4.91 eV, as in HSE06. The band gap in HSE06 is 4.87 eV, and without phonons nothing is absorbed between the two.", "The transition across r²SCAN+rVV10's least direct gap, at Γ, is forbidden or nearly so: its Kane energy 2|p|²/m is under 0.01 eV. The first transition at that point whose mean Kane energy is 1 eV or more lies 1.31 eV higher.", "Direct absorption that is under 1 per μm, but can still matter in a thick piece, begins at the least direct gap of 4.91 eV.", "Some polarisation reaches 1 per μm at 5.97 eV, and at 6.11 eV all of them do, a spread of 0.14 eV. By axis, it is first reached at 6.11 eV across c and 5.97 eV along c.", "Up to 12 eV, the mean ε₂, smoothed by 0.1 eV, has peaks of 1.7 at 7.7 eV, 3.4 at 9.1 eV, 3.3 at 10.0 eV and 3.7 at 11.0 eV."]}, "run_times": {"this_property": ["HSE06 single point with band energies (11 atoms, 3×3×3 k-mesh, bands at 5 k-points): 21 s on 16 vCPUs (Intel Xeon).", "r²SCAN+rVV10 single point with independent-particle optics (11 atoms, 80 k-points, 105 bands, k·p interpolation between the k-points): 66 s on 4 vCPUs (Intel Xeon).", "r²SCAN+rVV10 single point with independent-particle optics (11 atoms, 80 k-points, 1 k-point for the optics, 28 empty bands): 37 s on 4 vCPUs (Intel Xeon).", "Together these used 12 vCPU-minutes."]}}